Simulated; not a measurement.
{"formula": "SrWON2", "space_group": "P2_1/c", "property": "orbital make-up of the electronic states", "method": {"name": "r²SCAN, with Löwdin's projections of the states", "program": "our DFT code", "known_error": "In our tests on 61 crystals, our DFT code and VASP agreed within 0.05 eV on a centre and 1 point on a share nine times in ten, but another choice of orbitals often changes a share by 10 to 60% of itself, and typically moves a centre by 0.1 eV, or by 0.3 for an early metal's d and 0.7 for a metal's p."}, "notes": ["Our DFT code projects the states on free atoms' orbitals, made orthogonal by Löwdin's method, and our own script averages over energy, so counts and shares are approximate.", "A shell's centre is the mean energy of the middle 80% of its filled states, over all its element's atoms, and its marks are the means around their 10% and 90% points. Its count includes its share of the bonds, so a formally empty shell has one too.", "What a shell has below the lowest energy that is counted, as in the 2s bands of N, O and F, is left out, so its count can be short.", "Energies are from the valence-band top, and states are counted down to −12 eV. A shell may have gaps between its marks, so its centre is a mean and needn't be a level. Weight in a distant band can pull a mark far out, and the centre too.", "The shares of the highest filled and the lowest empty state are means over any states that are degenerate with them. Those within 0.3 eV can differ, since a flatter band nearby can outweigh that state.", "The rest of the states lies in shells that aren't named, such as most elements' outer s, or in no orbital, as between the atoms. Most metals' empty p shells aren't projected on, so their neighbours' counts and shares take in part of that weight.", "The empty d shell of Sr is projected on for the shares, and not for the counts.", "The d shell of Sr is wide enough to take in part of the neighbours' states, so its weight in the filled states can be too high.", "These states are calculated without spin–orbit coupling, which would split W 5d.", "The remaining notes are on the crystal's structure and ground state.", "The gap in r²SCAN is typically 20 to 30% too narrow, by our tests."], "structure": {"cell": {"a": 7.869, "b": 8.291, "c": 11.148, "beta": 134.76}, "sites": [["Sr", "4e", 0.2407, 0.0036, 0.4945], ["Sr", "4e", 0.2504, 0.5044, 0.5023], ["W", "4e", 0.2607, 0.2278, 0.248], ["W", "4e", 0.2625, 0.7281, 0.2645], ["O", "4e", 0.0392, 0.7423, 0.9917], ["O", "4e", 0.0407, 0.2388, 0.7981], ["N", "4e", 0.236, 0.0107, 0.2404], ["N", "4e", 0.2436, 0.5107, 0.2499], ["N", "4e", 0.4733, 0.7461, 0.9944], ["N", "4e", 0.474, 0.2444, 0.7294]], "relaxed_in": "r²SCAN", "starting_structure": "a calculated one from the Open Quantum Materials Database"}, "values": {"filled_shells": {"W 5d": {"electrons_per_atom": 3.4, "centre_eV": -4.3, "lower_mark_eV": -5.9, "upper_mark_eV": -2.1}, "O 2p": {"electrons_per_atom": 5.1, "centre_eV": -3.52, "lower_mark_eV": -5.9, "upper_mark_eV": -1.5}, "N 2p": {"electrons_per_atom": 4.2, "centre_eV": -2.76, "lower_mark_eV": -5.3, "upper_mark_eV": -0.6}}, "shares_within_0.3_eV_of_the_valence_band_top_percent": {"N 2p": 82, "O 2p": 9, "Sr 4d": 4, "W 5d": 2, "the rest": 2}, "shares_within_0.3_eV_of_the_conduction_band_bottom_percent": {"W 5d": 66, "N 2p": 20, "O 2p": 6, "Sr 4d": 4, "the rest": 3}, "shares_of_the_highest_filled_state_percent": {"N 2p": 79, "O 2p": 14, "Sr 4d": 4, "W 5d": 1, "the rest": 2}, "shares_of_the_lowest_empty_state_percent": {"W 5d": 62, "N 2p": 22, "Sr 4d": 9, "O 2p": 3, "the rest": 4}}, "ground_state": {"method": "r²SCAN", "program": "our DFT code", "energy_above_hull_meV_per_atom": 15, "magnetic_order": "none"}, "notes_on_the_results": {"notes": ["The remaining notes are on the crystal's structure and ground state.", "The crystal lies 15 meV per atom above another structure of this formula, one from OQMD in space group P1."]}, "run_times": {"this_property": ["Our DFT code, r²SCAN single point with density of states, 2 runs (40 atoms, 48 k-points, 7×7×7 k-mesh for the density of states): 2.1 to 3.1 min each on 16 vCPUs (Intel Xeon).", "Of these, the runs added for the analysis of the shells (methods run: r²SCAN) used 49 vCPU-minutes.", "Of these, the runs added for the analysis of the band edges (methods run: r²SCAN) used 34 vCPU-minutes.", "A calculation may also rest on runs that weren't added for it."]}}